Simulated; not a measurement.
{"formula": "InAlSb2", "space_group": "R3m", "property": "Mössbauer parameters", "of": {"nucleus": "121Sb"}, "method": {"name": "r²SCAN+rVV10", "program": "dft", "known_error": "In our tests its isomer shifts missed 16 measured ones by 0.5 mm/s on average, and its quadrupole couplings missed 83 measured ones of various elements, three of them Sb's, by 10% in the median."}, "notes": ["The parameters are for atoms at rest. Velocities are for the γ ray of 37.13 keV. The coupling is eQVzz, for the ground level's tabulated quadrupole moment Q of −543 mb (Stone, IAEA, INDC(NDS)-0833, 2021). A site's number counts its element's sites in the structure's order.", "The isomer shift is against InSb, from the density at the nucleus by a straight line that is fitted to the measured shifts of 16 sites. In our tests that line put InSb itself at +0.47 mm/s, and not at zero. How well it ranks similar crystals hasn't been tested.", "Spin–orbit coupling is left out, which can move the gradients at and beside In and Sb. In our tests it moved some heavy elements' by next to nothing, and Bi's in Bi₂Se₃ by over half.", "The remaining notes are on the crystal's structure and ground state.", "Without spin–orbit coupling, a narrow gap in r²SCAN+rVV10 of a compound of Sb, Te, Hg or Tl can be too wide as well as too narrow.", "With spin–orbit coupling a gap in r²SCAN+rVV10 is usually too narrow, so it needn't be nearer the real one than the gap without."], "structure": {"cell": {"a": 4.48, "c": 21.959}, "sites": [["In", "3a", 0, 0, 0], ["Al", "3a", 0, 0, 0.4989], ["Sb", "3a", 0, 0, 0.1285], ["Sb", "3a", 0, 0, 0.6199]], "relaxed_in": "r²SCAN+rVV10", "starting_structure": "a calculated one from the Alexandria database"}, "values": {"sites": {"Sb1": {"isomer_shift_mm_per_s": 1.07, "quadrupole_coupling_mm_per_s": -1.22, "Vzz_1e21_V_per_m2": 2.78, "asymmetry": 0, "Vzz_axis": "along c (towards a neighbouring In)"}, "Sb2": {"isomer_shift_mm_per_s": 0.86, "quadrupole_coupling_mm_per_s": 0.84, "Vzz_1e21_V_per_m2": -1.92, "asymmetry": 0, "Vzz_axis": "along c (towards a neighbouring Al)"}}, "mean_isomer_shift_mm_per_s": 0.96}, "ground_state": {"method": "r²SCAN+rVV10", "program": "dft", "energy_above_hull_meV_per_atom": 15, "magnetic_order": "none"}, "notes_on_the_results": {"notes": ["By Löwdin's projections, Sb1's valence shell holds 1.45 s and 3.58 p electrons, of which the p orbital along the axis of Vzz holds 1.19 electrons, and the two across it 1.20 each on average; Sb2's valence shell holds 1.44 s and 3.56 p electrons, of which the p orbital along the axis of Vzz holds 1.19 electrons, and the two across it 1.19 each on average. These counts move charge from anions to cations, so they compare only between sites with like neighbours, and to about 0.03 electron. In our tests an imbalance of under 0.2 electron followed the gradient poorly. In a few test crystals an s electron was worth about −19 mm/s of shift, and a p electron +1.", "The remaining notes are on the crystal's structure and ground state.", "The crystal lies 15 meV per atom above another structure of this formula, one from Alexandria in space group I-42d."]}, "run_times": {"this_property": ["r²SCAN+rVV10 single point with electric field gradients (4 atoms, 338 k-points): 9 s on 4 vCPUs (AMD EPYC).", "r²SCAN+rVV10 single point (4 atoms, 338 k-points): 13 s on 4 vCPUs (AMD EPYC).", "Together these used 88 vCPU-seconds."]}}